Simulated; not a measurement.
{"material": "P4/mbm Hf₃Si₂(111) on Pm-3m LaMg(100)", "family": "joints between two conductors", "design": {"substrate": "LaMg", "film": "Hf3Si2", "fit": 1}, "method": "One abrupt interface between two stoichiometric slabs in vacuum, at 0 K, with the film strained to the substrate. Indices are on the axes of each space group's standard setting. Each crystal was relaxed beforehand in r²SCAN+rVV10 in VASP. The learned potential PET-MAD ranked its faces and endings, and with D3 chose the arrangement, and but for magnetic metals and some other magnets set the film's thinning and inner displacements and each slab's far face, which DFT holds as they are. r²SCAN+rVV10 in our DFT code (PAW, 480 eV, dipole correction) relaxed up to 6 Å on each side of the interface, and the same atoms of each slab alone, for up to three pairs of endings. The values are those of the pair with the highest work of separation less the cost of its two cuts, which is the potential's less what the bare slabs gain in DFT.", "check_against_measurements": {"summary": "The works were compared with published values for 30 pairs. The 6 pairs of solid elements, whose values rest on estimated surface energies, were 0.27 J/m² off (root mean square), but the 24 of a metal on a carbide, nitride or boride, mostly measured as liquid drops and then raised by 28% (the median by which the solid metals' calculated surface energies exceed their liquids' measured surface tensions), were 1.3 J/m² too high on average, and their differences hardly beat predicting none (1.15 against 1.26 J/m²). The work functions of 41 faces, nearly all of elements, were 0.31 eV off, and 0.11 eV too low on average. Works between other compounds, and the distance, are unchecked. About a fifth of the library was added after this comparison: most of its magnets, ordered alloys and semimetals, every crystal of over 24 atoms, and those with Pr, Nd or a noble gas.", "properties": {"work of separation": {"bar": "missed, with an error in a change of 1.18 J/m², against a bar of 0.45 and 1.44 for predicting no change", "least_change_taken_as_resolved": "1.45 J/m²"}, "contact potential": {"bar": "missed, with an error in a change of 0.41 eV, against a bar of 0.30 and 0.82 for predicting no change", "least_change_taken_as_resolved": "0.45 eV"}}}, "warnings": ["Nothing tests how far the two crystals would react in time, or whether this interface could be grown. Other faces, endings or oxygen contents can give very different values."], "caution": "Some of these results are doubtful; see the notes after them.", "substrate": {"formula": "LaMg", "space_group": "Pm-3m", "lattice_lengths_A": [3.963, 3.963, 3.963], "face": "(100)", "cells_in_the_ending": 1, "outer_planes_before_relaxing": "La, Mg at 2.0 Å", "on_the_relaxed_bare_face": "each element's outermost atom lies at a depth of 0.0 Å for La and 1.9 Å for Mg", "bare_work_function_eV": 2.51}, "film": {"formula": "Hf3Si2", "space_group": "P4/mbm", "lattice_lengths_A": [6.986, 6.986, 3.644], "face": "(111)", "cells_in_the_ending": 1, "outer_planes_before_relaxing": "Si, HfSi at 0.6 Å, Hf₄ at 1.5 Å, HfSi at 2.3 Å (the cut goes through a plane of Si₂, and leaves it partly filled, with Si)", "on_the_relaxed_bare_face": "each element's outermost atom lies at a depth of 0.0 Å for Si and 0.4 Å for Hf", "note": "The lattice lengths are the unstrained crystal's, and the bare levels the strained film's.", "bare_work_function_eV": 4.33}, "fit": "2 cells of Hf₃Si₂(111) on 8 of LaMg(100), with [01-1] along [010], in 125.7 Å² and 128 atoms; the film is strained by +4.0% and −0.4% in the plane and −0.5% along its normal", "values": {"work_of_separation_J_per_m2": 2.46, "shortest_distance_across_A": 2.77, "contact_potential_eV": 1.82}, "standard_errors": {"work_of_separation_J_per_m2": 0.13, "contact_potential_eV": 0.5, "shortest_distance_across_A": 0.11}, "definitions": {"work_of_separation_J_per_m2": "The energy to part the interface into two relaxed slabs, with the film still strained.", "shortest_distance_across_A": "The shortest distance between an atom of the substrate and one of the film.", "contact_potential_eV": "The film's work function less the substrate's, on the bare faces that join.", "standard_errors": "Rough allowances for tied endings, a field in a slab, charge in r²SCAN's bands or a semimetal's gap on the k-mesh. They aren't statistical, and leave out the method's own error."}, "search": ["the learned potential PET-MAD, with D3's dispersion, relaxed 48 placings of 6 pairs of endings, and has a work of separation of 2.50 J/m² for this one", "LaMg ends, before relaxing and in one cell of its face, in La, Mg at 2.0 Å", "Hf₃Si₂ ends, before relaxing and in one cell of its face, in Si, HfSi at 0.6 Å, Hf₄ at 1.5 Å, HfSi at 2.3 Å (the cut goes through a plane of Si₂, and leaves it partly filled, with Si)"], "other_endings": ["in the same DFT with LaMg ending in Mg, La at 2.0 Å and Hf₃Si₂ ending in Si₂, HfSi at 0.6 Å, Hf₄ at 1.5 Å, HfSi at 2.3 Å, which ranks 0.18 J/m² behind: contact potential +1.03 eV and work of separation 2.21 J/m², with a bare work function of 3.50 eV for LaMg, a bare work function of 4.53 eV for Hf₃Si₂ and Si–Mg nearest across (its joined cell's furthest atom, of Mg, moved 1.67 Å; less sure, for a rearranged joined cell and a slab that may have changed form)", "in the same DFT with LaMg ending in Mg, La at 2.0 Å, which ranks 0.22 J/m² behind: contact potential +0.83 eV and work of separation 2.23 J/m², with a bare work function of 3.50 eV for LaMg and Si–Mg nearest across (its joined cell's furthest atom, of Mg, moved 1.58 Å; less sure, for a rearranged joined cell and a slab that may have changed form)", "another pair of endings ties with the first, in this ranking or in the potential's alone, so its values could have come first"], "bonding": "shortest distance across 2.77 Å (Hf–La, the film's atom first); contacts within 1.17 times their covalent radii and 0.7 Å of both atoms' shortest: Hf–La 10.3 per nm² at 2.77–3.58 Å, Si–Mg 0.8 per nm² at 2.78 Å, Si–La 11.9 per nm² at 2.92–3.64 Å", "structure": {"cell_A": [[-7.927, 0.0, 0.0], [-3.963, -15.854, 0.0], [0.0, 0.0, 35.84]], "symbols": "Mg La Mg La Mg La Mg La Mg La Mg La Mg La Mg La Mg La Mg La Mg La Mg La Mg La Mg La Mg La Mg La Mg La Mg La Mg La Mg La Mg La Mg La Mg La Mg La Si Hf Si Hf Hf Hf Hf Si Hf Si Si Hf Si Hf Hf Hf Hf Si Hf Si Si Hf Si Hf Hf Hf Hf Si Hf Si Si Hf Si Hf Hf Hf Hf Si Hf Si Si Hf Si Hf Hf Hf Hf Si Hf Si Si Hf Si Hf Hf Hf Hf Si Hf Si Si Hf Si Hf Hf Hf Hf Si Hf Si Si Hf Si Hf Hf Hf Hf Si Hf Si", "substrate_atoms": 48, "positions_from_the_learned_potential_A": [[-5.94, -9.92, 6.54], [-7.93, -11.89, 8.52], [-5.94, -9.91, 10.5], [-7.95, -11.8, 12.36], [-5.84, -9.98, 14.28], [-7.89, -11.5, 16.35], [-5.94, -5.95, 6.54], [-7.93, -7.93, 8.52], [-5.94, -5.95, 10.5], [-7.96, -7.88, 12.57], [-5.76, -6.0, 14.55], [-8.57, -7.56, 16.05], [-5.94, -1.99, 6.54], [-7.93, -3.97, 8.52], [-5.94, -1.98, 10.5], [-7.76, -3.91, 12.58], [-5.33, -1.91, 14.83], [-7.76, -3.8, 16.06], [-9.91, -9.92, 6.54], [-3.96, -11.89, 8.52], [-9.91, -9.91, 10.5], [-3.89, -12.07, 12.49], [-10.17, -10.07, 14.4], [-4.11, -12.25, 16.73], [-1.98, -5.95, 6.54], [-3.96, -7.93, 8.52], [-1.98, -5.95, 10.5], [-3.96, -7.96, 12.43], [-2.24, -5.68, 14.13], [-4.38, -8.24, 16.64], [-1.98, -1.99, 6.54], [-3.96, -3.97, 8.52], [-1.98, -1.98, 10.5], [-4.15, -3.92, 12.38], [-2.13, -2.19, 14.25], [-3.64, -4.48, 16.91], [-5.94, -13.88, 6.54], [-3.96, -0.0, 8.52], [-5.94, -13.87, 10.5], [-7.92, -15.84, 12.39], [-6.05, -13.71, 14.27], [-6.92, -15.85, 16.52], [-9.91, -13.88, 6.54], [-7.93, -0.0, 8.52], [-9.91, -13.87, 10.5], [-7.84, -0.08, 12.69], [-9.44, -13.82, 14.61], [-11.64, -15.8, 16.03], [-2.08, -5.41, 29.3], [-0.85, -3.05, 28.88], [-6.57, -1.35, 28.79], [-5.91, -3.89, 27.99], [-4.88, -15.74, 28.11], [-7.99, -6.54, 27.98], [-3.92, -1.32, 27.94], [-5.27, -6.56, 27.42], [-3.07, -4.75, 26.94], [-8.22, -4.18, 26.52], [-1.81, -2.17, 26.55], [-7.01, -1.6, 26.07], [-8.79, -15.71, 25.83], [-4.15, -2.48, 25.08], [-9.1, -6.44, 25.06], [-6.15, -5.09, 25.08], [-6.08, -15.72, 25.1], [-3.46, -5.1, 24.32], [-1.28, -3.34, 24.06], [-6.5, -2.75, 23.62], [-7.94, -0.78, 23.61], [-5.24, -0.18, 23.18], [-5.04, -6.37, 22.88], [-2.39, -1.06, 22.16], [-7.31, -5.01, 22.11], [-4.4, -3.67, 22.16], [-2.33, -6.38, 22.14], [-1.7, -3.68, 21.4], [-7.46, -1.93, 21.15], [-4.74, -1.36, 20.74], [-8.15, -7.28, 20.73], [-5.41, -6.74, 20.2], [-3.26, -4.92, 19.89], [-2.54, -7.56, 19.23], [-5.7, -3.71, 19.28], [-2.67, -2.19, 19.29], [-8.48, -5.02, 19.21], [-7.98, -2.19, 18.49], [-5.68, -0.74, 18.31], [-6.36, -6.02, 17.68], [-4.06, -13.34, 29.3], [-2.83, -10.98, 28.88], [-8.56, -9.28, 28.79], [-7.89, -11.82, 27.99], [-2.9, -7.81, 28.11], [-9.98, -14.46, 27.98], [-5.91, -9.25, 27.94], [-7.25, -14.48, 27.42], [-5.05, -12.68, 26.94], [-10.2, -12.11, 26.52], [-3.79, -10.1, 26.55], [-8.99, -9.53, 26.07], [-6.8, -7.78, 25.83], [-6.13, -10.4, 25.08], [-11.08, -14.37, 25.06], [-8.13, -13.02, 25.08], [-4.09, -7.79, 25.1], [-5.44, -13.03, 24.32], [-3.27, -11.27, 24.06], [-8.48, -10.68, 23.62], [-9.93, -8.7, 23.61], [-7.22, -8.1, 23.2], [-7.02, -14.31, 22.86], [-4.35, -8.99, 22.2], [-9.29, -12.95, 22.13], [-6.37, -11.61, 22.16], [-4.32, -14.31, 22.14], [-3.69, -11.6, 21.44], [-9.43, -9.84, 21.13], [-6.68, -9.28, 20.81], [-10.16, -15.24, 20.7], [-7.48, -14.67, 20.16], [-5.25, -12.85, 19.8], [-4.6, -15.48, 19.24], [-7.65, -11.57, 19.36], [-4.61, -10.11, 19.35], [-10.44, -12.85, 19.35], [-9.91, -10.11, 18.32], [-7.53, -8.58, 18.44], [-8.99, -14.05, 17.5]], "relaxed_positions_A": [[-5.94, -9.92, 6.54], [-7.93, -11.89, 8.52], [-5.94, -9.91, 10.5], [-7.98, -11.86, 12.51], [-6.02, -9.93, 14.53], [-8.23, -11.94, 16.43], [-5.94, -5.95, 6.54], [-7.93, -7.93, 8.52], [-5.94, -5.95, 10.5], [-7.96, -7.92, 12.56], [-5.74, -5.9, 14.62], [-8.4, -7.74, 16.22], [-5.94, -1.99, 6.54], [-7.93, -3.97, 8.52], [-5.94, -1.98, 10.5], [-7.85, -3.96, 12.53], [-5.48, -2.06, 14.69], [-7.83, -3.89, 16.25], [-9.91, -9.92, 6.54], [-3.96, -11.89, 8.52], [-9.91, -9.91, 10.5], [-4.02, -11.91, 12.45], [-10.13, -10.06, 14.41], [-4.32, -12.12, 16.88], [-1.98, -5.95, 6.54], [-3.96, -7.93, 8.52], [-1.98, -5.95, 10.5], [-4.01, -7.96, 12.47], [-2.21, -5.81, 14.25], [-4.09, -8.09, 16.63], [-1.98, -1.99, 6.54], [-3.96, -3.97, 8.52], [-1.98, -1.98, 10.5], [-4.08, -3.98, 12.32], [-2.34, -2.23, 14.34], [-3.49, -4.39, 16.97], [-5.94, -13.88, 6.54], [-3.96, -0.0, 8.52], [-5.94, -13.87, 10.5], [-7.95, -15.8, 12.49], [-5.9, -13.83, 14.35], [-7.47, -15.62, 16.69], [-9.91, -13.88, 6.54], [-7.93, -0.0, 8.52], [-9.91, -13.87, 10.5], [-7.92, -0.14, 12.47], [-10.11, -13.93, 14.54], [-12.05, -16.31, 16.09], [-1.65, -5.25, 29.41], [-0.42, -2.89, 28.99], [-6.15, -1.19, 28.9], [-5.48, -3.73, 28.09], [-4.46, -15.58, 28.22], [-7.57, -6.37, 28.08], [-3.5, -1.16, 28.04], [-4.84, -6.39, 27.52], [-2.64, -4.59, 27.04], [-7.79, -4.02, 26.62], [-1.38, -2.01, 26.66], [-6.59, -1.44, 26.18], [-8.36, -15.54, 25.93], [-3.72, -2.31, 25.19], [-8.67, -6.28, 25.17], [-5.73, -4.93, 25.19], [-5.65, -15.56, 25.21], [-3.03, -4.94, 24.43], [-0.86, -3.18, 24.17], [-6.07, -2.59, 23.73], [-7.52, -0.61, 23.71], [-4.83, -0.04, 23.28], [-4.65, -6.23, 23.0], [-1.99, -0.91, 22.26], [-6.93, -4.88, 22.24], [-4.01, -3.54, 22.27], [-1.95, -6.23, 22.25], [-1.34, -3.55, 21.5], [-7.09, -1.8, 21.28], [-4.34, -1.24, 20.87], [-7.79, -7.2, 20.85], [-5.08, -6.66, 20.33], [-2.95, -4.82, 19.99], [-2.2, -7.47, 19.38], [-5.4, -3.65, 19.46], [-2.34, -2.08, 19.34], [-8.16, -4.97, 19.4], [-7.68, -2.22, 18.68], [-5.51, -0.71, 18.51], [-6.14, -5.97, 17.77], [-3.63, -13.18, 29.41], [-2.4, -10.82, 28.99], [-8.13, -9.12, 28.9], [-7.46, -11.66, 28.09], [-2.47, -7.65, 28.22], [-9.55, -14.3, 28.08], [-5.48, -9.09, 28.04], [-6.82, -14.32, 27.52], [-4.62, -12.52, 27.04], [-9.77, -11.95, 26.62], [-3.36, -9.93, 26.66], [-8.57, -9.37, 26.18], [-6.38, -7.62, 25.93], [-5.71, -10.24, 25.19], [-10.65, -14.2, 25.17], [-7.71, -12.85, 25.19], [-3.67, -7.63, 25.21], [-5.01, -12.86, 24.43], [-2.84, -11.11, 24.17], [-8.05, -10.52, 23.73], [-9.5, -8.54, 23.71], [-6.82, -7.95, 23.31], [-6.62, -14.17, 23.0], [-3.96, -8.85, 22.33], [-8.88, -12.82, 22.25], [-5.95, -11.48, 22.28], [-3.92, -14.18, 22.24], [-3.27, -11.48, 21.56], [-9.05, -9.73, 21.26], [-6.32, -9.17, 20.96], [-9.78, -15.12, 20.81], [-7.08, -14.53, 20.34], [-4.83, -12.71, 19.97], [-4.23, -15.36, 19.29], [-7.2, -11.44, 19.5], [-4.23, -9.94, 19.53], [-9.97, -12.77, 19.45], [-9.55, -10.03, 18.47], [-7.12, -8.5, 18.56], [-10.28, -14.32, 17.29]], "largest_force_eV_per_A": 0.071}, "notes_on_the_results": {"warnings": ["The joined cell has rearranged, moving an atom of Si in Hf₃Si₂ by 2.5 Å, and another search could end elsewhere."]}, "run_times": ["structure search with the learned potential PET-MAD and D3 (128 atoms): 313 s on 16 vCPUs (AMD EPYC).", "r²SCAN+rVV10 relaxation of a slab in our DFT code, 5 runs (80 to 128 atoms): 170 to 2,197 s each on 16 vCPUs (Intel Xeon).", "r²SCAN+rVV10 single point of a slab in our DFT code, 5 runs (80 to 128 atoms): 71 to 501 s each on 16 vCPUs (Intel Xeon).", "r²SCAN+rVV10 relaxation of a slab in our DFT code, 2 runs (48 atoms): 145 to 256 s each on 16 vCPUs (Intel Xeon).", "r²SCAN+rVV10 single point of a slab in our DFT code, 2 runs (48 atoms): 183 s each on 16 vCPUs (Intel Xeon)."]}